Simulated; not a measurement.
{"formula": "ZnAu2(CN)8·8H2O", "space_group": "P-1", "property": "a calculation that gave no result", "of": {"calculation": "the study of a defect", "settings": {"put": "vacancy", "on": "N", "light": true}}, "method": {"name": "the study of a defect, for the crystal as relaxed in r²SCAN+rVV10", "program": "VASP 6.6.1"}, "notes": ["The remaining notes are on the crystal's structure and ground state.", "In our tests on compounds of Rh, Ir, Pd, Pt or Au with oxygen or a halogen, the gap in r²SCAN+rVV10 was typically 30 to 50% narrower than HSE06's, which may itself be too wide."], "structure": {"cell": {"a": 6.369, "b": 8.289, "c": 10.159, "alpha": 93.61, "beta": 104.9, "gamma": 99.47}, "sites": [["Zn", "1a", 0, 0, 0], ["Au", "1f", 0.5, 0, 0.5], ["Au", "1g", 0, 0.5, 0.5], ["C", "2i", 0.01, 0.4241, 0.6832], ["C", "2i", 0.0967, 0.7309, 0.5893], ["C", "2i", 0.3233, 0.0063, 0.3081], ["C", "2i", 0.4531, 0.2246, 0.5519], ["O", "2i", 0.0151, 0.2547, 0.0304], ["O", "2i", 0.2613, 0.0285, 0.9123], ["O", "2i", 0.3974, 0.4476, 0.163], ["O", "2i", 0.4154, 0.7034, 0.0027], ["N", "2i", 0.0215, 0.3826, 0.7906], ["N", "2i", 0.1523, 0.8645, 0.642], ["N", "2i", 0.2242, 0.0099, 0.1966], ["N", "2i", 0.4291, 0.3553, 0.5834], ["H", "2i", 0.0195, 0.3016, 0.9439], ["H", "2i", 0.1461, 0.3202, 0.0986], ["H", "2i", 0.2307, -0.0051, 0.8148], ["H", "2i", 0.2672, 0.7299, 0.9752], ["H", "2i", 0.3834, 0.1248, 0.9384], ["H", "2i", 0.4051, 0.6181, 0.0651], ["H", "2i", 0.4702, 0.4932, 0.2576], ["H", "2i", 0.4975, 0.3906, 0.1259]], "relaxed_in": "r²SCAN+rVV10", "starting_structure": "a measured one from the Crystallography Open Database"}, "ground_state": {"method": "r²SCAN+rVV10", "program": "our DFT code", "energy_above_hull_meV_per_atom": 298, "magnetic_order": "none"}, "notes_on_the_results": {"notes": ["Its levels aren't settled, since at a charge of +1 a run didn't finish or didn't settle, and at a charge of +3 the whole cell rearranged. Started from the same rearrangement, the perfect supercell gains nothing that matters in PBEsol, so the rearrangement is the defect's own, and reaches too far for this cell.", "The remaining notes are on the crystal's structure and ground state.", "Its volume ends 6% smaller than in the measured structure from which it began. The calculation leaves out thermal and zero-point expansion."]}, "run_times": {"this_calculation": ["Our DFT code, r²SCAN single point, 2 runs (43 atoms): 9 s (24 k-points) and 25 s (90 k-points) on 16 vCPUs (AMD EPYC).", "Our DFT code, r²SCAN single point with band energies, 3 runs (43 atoms, 24 k-points): from 15 s (bands at 30 k-points) to 24 s (bands at 62 k-points) on 16 vCPUs (AMD EPYC), summing to 63 s.", "Our DFT code, HSE06 single point with band energies (43 atoms, 12 k-points, bands at 4 k-points): 4.6 min on 16 vCPUs (Intel Xeon).", "Our DFT code, r²SCAN single point with band energies (43 atoms, 45 k-points, bands at 4 k-points): 14 s on 16 vCPUs (Intel Xeon).", "Our DFT code, r²SCAN DFPT Γ-point phonons, permittivity and Born charges with their ground state (43 atoms, 24 k-points, further k-points of its own for the field's response): 2.5 min on 16 vCPUs (Intel Xeon).", "pydefect, finite-size charge corrections, 3 runs: 2 s each on 4 vCPUs (AMD EPYC), summing to 6 s."]}}